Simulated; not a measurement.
{"formula": "C6H9IS3", "space_group": "P-1", "property": "Bader charges", "method": {"name": "r²SCAN+rVV10, with Bader's analysis of the density", "program": "our DFT code", "known_error": "In our tests on over 100 crystals, our DFT code's and VASP's mean charges of an element differed by 0.01 e in the median, and by about 0.3 e at most, in perchlorates, where our DFT code's match a calculation with all the electrons."}, "notes": ["Sites are numbered by element in the order of the structure's list, and are given only where an element's atoms differ by 0.05 e or more.", "A Bader charge is not an oxidation state: in a salt it's usually smaller, and in an alloy it also counts how the atoms share the space.", "Our own script averages the atoms' charges, and gives any maximum of the density on a bond between two like atoms of a non-metal or metalloid to those atoms.", "The values leave out spin–orbit coupling.", "The remaining notes are on the crystal's structure and ground state.", "In a crystal of molecules, the gap in r²SCAN+rVV10 was typically 35 to 45% narrower than by G₀W₀ in our tests.", "With spin–orbit coupling a gap in r²SCAN+rVV10 is usually too narrow, so it needn't be nearer the real one than the gap without."], "values": {"mean_charges_e": {"C": -0.25, "H": 0.09, "S": 0.46, "I": -0.7}, "charges_of_unlike_sites_e": {"C1": -0.18, "C2": -0.34, "C3": -0.15, "C4": -0.15, "C5": -0.33, "C6": -0.33, "H1": 0.1, "H2": 0.08, "H3": 0.06, "H4": 0.1, "H5": 0.07, "H6": 0.1, "H7": 0.12, "H8": 0.09, "H9": 0.09, "S1": 0.42, "S2": 0.49, "S3": 0.47}, "mean_basin_volumes_Å3": {"C": 11.4, "H": 6.3, "S": 25.3, "I": 52.8}}, "structure": {"cell": {"a": 6.442, "b": 7.69, "c": 11.13, "alpha": 73.76, "beta": 81.29, "gamma": 75.67}, "sites": [["C", "2i", 0.1262, 0.4631, 0.1479], ["C", "2i", 0.1967, 0.4055, 0.696], ["C", "2i", 0.2546, 0.8912, 0.4453], ["C", "2i", 0.2715, 0.9017, 0.1306], ["C", "2i", 0.3735, 0.3146, 0.7625], ["C", "2i", 0.3763, 0.3115, 0.638], ["H", "2i", 0.0244, 0.3823, 0.1276], ["H", "2i", 0.1068, 0.6022, 0.0854], ["H", "2i", 0.1624, 0.8098, 0.4176], ["H", "2i", 0.1758, 0.9339, 0.5293], ["H", "2i", 0.1665, 0.8321, 0.2043], ["H", "2i", 0.1978, 0.9489, 0.042], ["H", "2i", 0.2951, 0.3914, 0.1432], ["H", "2i", 0.2803, 1.011, 0.3694], ["H", "2i", 0.3095, 0.0175, 0.1547], ["S", "2i", 0.0595, 0.4757, 0.3095], ["S", "2i", 0.481, 0.2592, 0.8996], ["S", "2i", 0.4889, 0.2498, 0.5058], ["I", "2i", 0.2906, 0.8433, 0.7941]], "relaxed_in": "r²SCAN+rVV10", "starting_structure": "a measured one from the Crystallography Open Database"}, "ground_state": {"method": "r²SCAN+rVV10", "program": "our DFT code", "energy_above_hull_meV_per_atom": 192, "magnetic_order": "none"}, "run_times": {"this_property": ["Our DFT code, r²SCAN+rVV10 single point with Bader charges (38 atoms, 90 k-points): 17 s on 16 vCPUs (AMD EPYC)."]}}